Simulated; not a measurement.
{"formula": "Y2Cu2O5", "space_group": "C2/m", "property": "lattice thermal conductivity", "of": {"temperature_K": 600}, "method": {"name": "the phonons' Boltzmann equation with three-phonon, four-phonon and isotope scattering but none by spins, and wave-like tunnelling between branches, on forces from r²SCAN", "program": "The DFT code, phono3py 4.13 and FourPhonon 1.3, with our own scripts for the force constants", "known_error": "In our tests near 300 K, some in PBEsol, crystals that were too anharmonic for this method or had imaginary modes came out at 0.3 to 4 times the measured value."}, "notes": ["The crystal is taken as perfectly ordered, and any mixing of its elements on one kind of site, as in a solid solution, would usually lower the conductivity, and greatly if their masses differ widely.", "Wavevectors q are in the reciprocal axes of the conventional cell.", "The remaining notes are on the crystal's structure and ground state.", "r²SCAN can choose the wrong magnetic order, or give one to a crystal that really has none."], "caution": "Some of these results are doubtful; see the notes after them.", "values": {"conductivity_W_per_m_K": null}, "structure": {"cell": {"a": 12.34, "b": 3.894, "c": 4.89, "beta": 111.68}, "sites": [["Y", "4i", 0.3816, 0, 0.0977], ["Cu", "4i", 0.1033, 0, 0.3983], ["O", "2a", 0, 0, 0], ["O", "4i", 0.1903, 0, 0.8042], ["O", "4i", 0.4096, 0, 0.6245]], "relaxed_in": "r²SCAN", "starting_structure": "a calculated one from the Alexandria database"}, "ground_state": {"method": "r²SCAN", "program": "dft", "energy_above_hull_meV_per_atom": 61, "magnetic_order": "antiferromagnetic"}, "notes_on_the_results": {"notes": ["The conductivity isn't settled, since at 600 K the calculated widths of its phonons are on average 16.3% of their frequencies, counting none as over 100%, and we trust this perturbation theory only up to 8%. Without four-phonon scattering, whose calculated rates are unsure once they are so high, the mean width would be 10.5%. The fitted force constants give no imaginary phonon.", "The solution itself came to 1.90 W/(m K), as a mean over directions. That and the figures below may be far off, and count as no values. In our tests, crystals that were too anharmonic mostly came out at 0.4 to 0.9 times their measured conductivities, but CuI at 4 times. The force constants were fitted to the forces in 78 randomly displaced supercells, with Born charges found by perturbation theory with PBEsol+U, on the crystal as relaxed in that, with a U of 7 eV on Cu.", "By direction, the solution came to 1.50 W/(m K) along a, 2.23 along b and 1.72 along c, and its principal values are 1.37, 2.11 and 2.23. The lowest lies 25° from a.", "The forces are those of the antiferromagnetic state that was calculated, at 0 K. Its spins then have less symmetry than the crystal, so the fit averages the force constants over their domains, and misses the harmonic forces by 0.6%. Heat that the spins carry is left out, and so is their scattering of phonons. That scattering would lower the lattice's part, above all where the spins are disordered. In our test at 300 K, MnF₂, MnO and MnTe, and NiO and Fe₂O₃ with a U, came out at 0.7 to 1.4 times their measured conductivities, but Cr₂O₃ at 3.4 times.", "The heat capacity is 3.23 MJ/(m³ K). In displacements as large as classical thermal motion's, the cubic forces are 25% of the harmonic ones. The strongest bonds set that figure, which says little of a loosely held atom. Over all the modes, most of which carry little heat, the phonons' widths are on average 16.3% of their frequencies, and would be 10.5% without four-phonon scattering. Four-phonon collisions make 24% of the scattering of those that carry the heat.", "Half of the heat is carried by phonons below 73 cm⁻¹, and nine tenths below 399, in a spectrum that reaches 685. Half is carried by free paths of over 5.1 nm, in modes that hold 0.57% of the heat capacity. Half is carried by phonons that are faster than 3.4 km/s, and half by those that live longer than 1.2 ps. These medians follow whichever modes still carry the heat, so more scattering can raise them.", "By frequency, in steps of 100 cm⁻¹ from zero, the shares of the heat are 62, 14, 10, 5, 5 and 4%, with 1% above 600. By branch, counted from the lowest at each wavevector, the first 6 carry 10, 34, 22, 3, 2 and 1%, and the other 21 together 28%.", "These are the 8 modes with the largest shares of the heat on this mesh of 1,430 wavevectors, each with its number of equivalent wavevectors, its frequency, speed and lifetime, and their joint share: branch 2 at q = (0, 1/13, 0), ×2, 32 cm⁻¹, 4.7 km/s, 19 ps, 4.0%; branch 2 at q = (0, 0, 1/11), ×2, 32 cm⁻¹, 4.8 km/s, 20 ps, 3.8%; branch 2 at q = (1/5, 0, 0), ×2, 20 cm⁻¹, 3.4 km/s, 44 ps, 3.8%; branch 3 at q = (1/5, 0, 0), ×2, 34 cm⁻¹, 5.9 km/s, 12 ps, 3.2%; branch 3 at q = (0, 1/13, 1/11), ×4, 73 cm⁻¹, 7.5 km/s, 3.0 ps, 2.5%; branch 2 at q = (1/5, 1/13, 0), ×4, 33 cm⁻¹, 3.8 km/s, 9.1 ps, 1.9%; branch 3 at q = (1/5, 1/13, 0), ×4, 59 cm⁻¹, 7.3 km/s, 2.4 ps, 1.8%; branch 3 at q = (0, 1/13, 0), ×2, 48 cm⁻¹, 7.2 km/s, 3.1 ps, 1.5%. The modes nearest Γ also stand for the longer waves that the mesh misses, so their shares, and those of the lowest frequencies, depend on the mesh. The four-phonon rates are sampled at random, so the lifetime and share of a mode that is scattered mostly that way can be far off.", "It would be 25% higher without four-phonon scattering, the same with one isotope of each element, and the same by relaxation times, which treat every collision as resisting the flow. Tunnelling between modes gives 40% of it, or 0.77 W/(m K), which is left out of the shares of the heat above. Our own correction for the longest sound waves, which phono3py's mesh samples poorly, gives 8% of the conductivity. In grains of 100 nm, whose walls scatter every phonon, it is 1.73 W/(m K), or 91% as much. That includes 0.77 W/(m K) of tunnelling, which was calculated again with the walls' scattering added to the modes' widths. Of the heat in those grains, tunnelling aside, half is carried below 89 cm⁻¹ and nine tenths below 434, and the lowest three branches carry 61%. With tunnelling, the conductivity within such a grain is 1.36 W/(m K) along a, 2.07 along b and 1.57 along c. Tunnelling isn't calculated again for the mean values without four-phonon scattering and with one isotope of each element, but is held at 0.77 W/(m K).", "By the fitted force constants, the lowest optical mode at Γ is 101 cm⁻¹, with 49% of its kinetic energy on Y and 48% on Cu; and the lowest mode of the waves that double the cell, at the zone-boundary point q = (1, 0, 0), is 62 cm⁻¹, moving the atoms mostly along c, with 50% of its kinetic energy on Y, 33% on Cu and 17% on O. A mode can be low because its atoms are heavy, so these shares needn't show which atom is held most loosely.", "At 600 K its phonons are strongly damped. Heat then also shifts their frequencies, which is left out, and can change the value by a third or more.", "A separate calculation of its harmonic spectrum, by frozen waves, found no imaginary mode at its own wavevectors.", "The remaining notes are on the crystal's structure and ground state.", "Another structure of this formula, a measured one (COD 1539599) in space group Pna2_1, lies 30 meV per atom below the crystal.", "Without a U, the gap in r²SCAN of a compound with moments on an open d shell can be several times too narrow."]}, "run_times": {"this_property": ["Drawing of randomly displaced supercells: 3 s on 4 vCPUs (AMD EPYC).", "r²SCAN single point, 82 runs (spin-polarised): from 12 s (54 atoms, 12 k-points) to 86 s (90 atoms, 12 k-points) on 16 vCPUs (AMD EPYC), summing to 46 min.", "PBEsol+U single point, 4 runs (18 atoms, spin-polarised): from 10 s (24 k-points, light settings) to 21 s (60 k-points) on 4 vCPUs (AMD EPYC), summing to 60 s.", "PBEsol+U single point (18 atoms, 192 k-points, spin-polarised): 16 s on 16 vCPUs (AMD EPYC).", "PBEsol+U search for the lowest filling of the orbitals, 2 runs (18 atoms, 18 k-points, spin-polarised, light settings): 8 to 14 s each on 4 vCPUs (AMD EPYC).", "PBEsol+U relaxation (18 atoms, 60 k-points, spin-polarised, 6 steps): 21 s on 16 vCPUs (AMD EPYC).", "PBEsol+U single point with band energies, 3 runs (18 atoms, 192 k-points, spin-polarised): from 17 s (bands at 15 k-points) to 26 s (bands at 196 k-points) on 16 vCPUs (AMD EPYC), summing to 64 s.", "PBEsol+U DFPT permittivity and Born charges with their ground state (18 atoms, 120 k-points, further k-points of its own for the field's response, spin-polarised): 74 s on 16 vCPUs (AMD EPYC).", "phono3py and FourPhonon, phonon Boltzmann transport with three-phonon scattering and randomly sampled four-phonon processes, after a fit of force constants to given forces (9 atoms, 1,430 three-phonon q-points): 5.8 min on 16 vCPUs (Intel Xeon).", "Together these used 15 vCPU-hours."]}}